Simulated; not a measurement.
{"formula": "K2Ce2MnSe6", "space_group": "C2/m", "property": "magnetic ground state among collinear orders", "method": {"name": "r²SCAN+rVV10", "program": "dft", "known_error": "On insulators without a U in our tests, it told rightly whether a magnet has a net moment or is an antiferromagnet in 124 of 135, missed measured ordered moments by 0.4 μB on average, and gave an order to 9 of 22 that really have none. Its competing phases and elements may have used any of our builds. Put on one zero, their energies agreed within 0.13 meV per atom in nine of ten, but about one magnetic run in fifty ended in another state."}, "notes": ["The moments are spins alone, and a site's is that within a sphere whose radius is about 0.4 of its atom's shortest bond.", "r²SCAN leaves the 4f electron of trivalent Ce at the Fermi level, which can make an insulator a metal. A partly filled 4f shell has several states in r²SCAN, and a calculation can end in one that is up to 0.1 eV per atom above the lowest.", "Without a U, the gap in r²SCAN+rVV10 of a compound with moments on an open d shell can be several times too narrow."], "caution": "Some of these results are doubtful; see the notes after them.", "values": {"magnetic_order": "ferromagnetic", "kind_of_order_is_decided_in_this_method": false, "net_moment_μB_per_formula_unit": 5.0, "magnetisation_T": 0.17, "site_moments_μB": {"Ce": 0.18, "Mn": 4.39}, "list_of_orders": [{"order": "parallel spins", "energy_meV_per_magnetic_atom": 0}, {"order": "spins opposed in none of the Mn–Mn pairs at 7.10 Å, none at 7.12 Å and all at 8.02 Å", "energy_meV_per_magnetic_atom": 0.1}, {"order": "spins opposed in half of the Mn–Mn pairs at 7.10 Å, none at 7.12 Å and all at 8.02 Å", "energy_meV_per_magnetic_atom": 4.7}, {"order": "spins opposed in all of the Mn–Mn pairs at 7.10 Å, none at 7.12 Å and none at 8.02 Å", "energy_meV_per_magnetic_atom": 8.0}]}, "structure": {"cell": {"a": 7.118, "b": 12.281, "c": 8.024, "beta": 107.18}, "sites": [["K", "4g", 0, 0.1672, 0], ["Ce", "4h", 0, 0.3335, 0.5], ["Mn", "2c", 0, 0, 0.5], ["Se", "4i", 0.2531, 0, 0.3019], ["Se", "8j", 0.2302, 0.1623, 0.7012]], "relaxed_in": "r²SCAN+rVV10", "starting_structure": "a calculated one from the Alexandria database"}, "ground_state": {"method": "r²SCAN+rVV10", "program": "dft", "energy_above_hull_meV_per_atom": 82}, "notes_on_the_results": {"notes": ["By their coarse meshes of k-points, the list's energies can be several meV off.", "The magnetic order is undecided, since the lowest states are too close to rank with confidence. One of them has opposed spins and no net moment, and the values are for another.", "This is the lowest state found from seven collinear starts. The list's distances and energies, per Mn, are from rougher runs with fewer k-points, on the structure relaxed from parallel spins. With the full k-points, and relaxed only where that promised a gain, the best other state lies 0.1 meV per Mn higher. The list leaves out further states, from +8.1 up.", "Its Ce comes out tetravalent, with no moment, which is doubtful in a compound without N, O, F or Cl: in our tests Ce was trivalent in all 30 such compounds that had a gap and a measured structure, though most of their formulas ask for that. So the real crystal, if it exists, may have moments on Ce, and then a narrower gap or none, whatever the method's usual error."]}}